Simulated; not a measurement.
{"formula": "TmB2C2", "space_group": "P4/mbm", "property": "electric field gradients and quadrupole couplings", "method": {"name": "r²SCAN", "program": "our DFT code", "known_error": "In our tests on 74 crystals, 83 quadrupole couplings of various elements lay typically 10% from the measured ones, and within 25% four times in five, though small ones can be far off."}, "notes": ["The gradients are for atoms at rest. Vzz is the tensor's principal value of largest size. A coupling is the size of eQVzz/h, for the isotope's tabulated quadrupole moment Q (Stone, IAEA, INDC(NDS)-0833, 2021).", "In our tests on five metals of lanthanides with 4f in the core, each relaxed in both codes, our DFT code's and VASP's gradients at atoms other than the lanthanide and Pt differed by up to a quarter, and small ones and their asymmetries by more.", "Any hyperfine field from the 4f moments of Tm is left out.", "The remaining notes are on the crystal's structure and ground state.", "Tm is calculated as trivalent, with its 4f electrons held in the core, so their moment and levels are left out. Its PAW file is pslibrary's, regenerated with an added f projector that was set by agreement with VASP."], "caution": "Some of these results are doubtful; see the notes after them.", "structure": {"cell": {"a": 5.309, "c": 3.472}, "sites": [["Tm", "2a", 0, 0, 0], ["B", "4h", 0.1359, 0.6359, 0.5], ["C", "4h", 0.3373, 0.8373, 0.5]], "relaxed_in": "r²SCAN", "starting_structure": "a measured one from the Crystallography Open Database"}, "values": {"sites": {"Tm": {"Vzz_1e21_V_per_m2": null}, "B": {"Vzz_1e21_V_per_m2": 1.38, "asymmetry": 0.24, "Vzz_axis": "along c", "isotope": "11B", "quadrupole_coupling_size_MHz": 1.35, "highest_NQR_line_MHz": 0.683}, "C": {"Vzz_1e21_V_per_m2": 1.76, "asymmetry": 0.2}}}, "ground_state": {"method": "r²SCAN", "program": "our DFT code", "energy_above_hull_meV_per_atom": 0, "magnetic_order_without_4f_moments": "none"}, "notes_on_the_results": {"notes": ["In 10²¹ V/m², Vzz comes out as +4.05 (asymmetry 0.00) at Tm. That isn't given as a value, since the 4f electrons are frozen as a round shell, which leaves out their own gradient.", "By Löwdin's projections, B's p orbital along the axis of Vzz holds 0.77 electrons, and the two across it 0.80 each on average. These counts move charge from anions to cations, so they compare only between sites with like neighbours, and to about 0.03 electron. In our tests an imbalance of under 0.2 electron followed the gradient poorly.", "At C, a coarser mesh of k-points may change the gradient by up to a quarter, or by 0.04 × 10²¹ V/m² where it is small."]}, "run_times": {"this_property": ["Our DFT code, r²SCAN single point with electric field gradients (10 atoms, 3,872 k-points): 9 s on 16 vCPUs (AMD EPYC).", "Our DFT code, r²SCAN single point with electric field gradients (10 atoms, 1,944 k-points): 14 s on 4 vCPUs (AMD EPYC).", "Our DFT code, r²SCAN single point (10 atoms, 882 k-points): 9 s on 4 vCPUs (AMD EPYC).", "Together these used 3.9 vCPU-minutes."]}}